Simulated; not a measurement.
{"formula": "YbP", "space_group": "Fm-3m", "property": "a calculation that gave no result", "of": "relaxed structure and ground state", "method": {"name": "r²SCANh", "program": "dft", "in_general": "The crystal is relaxed with density functional theory in a plane-wave PAW code, using r²SCANh, a hybrid of r²SCAN with a tenth of exact exchange, with spin. DFT starts from a learned potential's guess (PET-MAD or PET-OMat) where that lies near the starting structure, and from the starting structure too where the guess goes far. A few collinear magnetic orders are tried wherever a moment survives, and the relaxation keeps the starting symmetry unless such an order lowers it. All this is at 0 K, for perfectly ordered crystals, without zero-point energy, spin–orbit coupling, a Hubbard U or long-range dispersion forces. Here r²SCAN relaxes each crystal first and searches its magnetic orders. r²SCANh then relaxes it again on a coarser k-mesh, and its energy is corrected to the usual mesh by the change that r²SCAN shows between the two. That leaves an error of about 2 meV per atom in an insulator, and up to 20 in a metal. Where both functionals give a crystal no moments and a gap of over 0.15 eV, and r²SCAN shows that the coarser mesh displaces its structure, that is corrected in the same way."}, "notes": ["Its times may leave out other runs that it had begun."], "structure": {"relaxed_in": null, "starting_structure": "a calculated one from the Materials Project", "before_relaxation": {"space_group": "Fm-3m", "cell": {"a": 5.8}, "sites": [["Yb", "4a", 0, 0, 0], ["P", "4b", 0.5, 0.5, 0.5]]}}, "notes_on_the_results": {"notes": ["The electrons did not reach self-consistency."]}, "run_times": {"this_calculation": ["r²SCAN single point, 7 runs: from 2 s (2 atoms, 11×11×11 k-mesh, light settings) to 1.9 min (4 atoms, 864 k-points, spin-polarised, light settings) on 4 vCPUs, summing to 3.3 min.", "r²SCAN relaxation, 2 runs (2 atoms, spin-polarised): 38 s (17×17×17 k-mesh, 4 steps) and 81 s (12×12×12 k-mesh, 5 steps) on 4 vCPUs.", "r²SCAN relaxation, 2 runs (4 atoms, 2,916 k-points, spin-polarised): 59 s (5 steps) and 2.1 min (4 steps) on 16 vCPUs (AMD EPYC).", "r²SCANh relaxation, with its SCF unconverged, 2 runs (4 atoms, 256 k-points, spin-polarised): 19 to 36 s each on 16 vCPUs (AMD EPYC).", "Together these used 85 vCPU-minutes."]}}